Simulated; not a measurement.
{"formula": "Ag3PSe4", "space_group": "P-43n", "property": "electronic permittivity and Born charges", "method": {"name": "HSE06 perturbation theory, with the ions held, on the structure from r²SCAN", "program": "dft", "known_error": "In our tests of HSE06 on 19 crystals without moments, the electronic permittivity was typically 2% from the measured one, and at worst 35% too low."}, "notes": ["The indices and the reflectance, at normal incidence, hold well below the gap and above the vibrations, and the polarisability is by Clausius and Mossotti's relation.", "Tensors have x along a and y in the plane of a and b, and a Born tensor is that of the atom at its site's listed position, with a row for each direction of the field.", "The structure's stability wasn't tested in HSE06.", "The remaining notes are on the crystal's structure and ground state.", "r²SCAN puts Cu's and Ag's filled d levels too high, so such a compound's gap is typically 0.6 to 1.1 eV too narrow, and can close."], "caution": "Some of these results are doubtful; see the notes after them.", "structure": {"cell": {"a": 7.259}, "sites": [["Ag", "6c", 0.25, 0.5, 0], ["P", "2a", 0, 0, 0], ["Se", "8e", 0.1773, 0.1773, 0.1773]], "relaxed_in": "r²SCAN", "starting_structure": "a calculated one from the Open Quantum Materials Database"}, "values": {"electronic_permittivity": 7.33, "refractive_index": 2.71, "principal_refractive_indices": [2.706, 2.706, 2.706], "birefringence": 0.0, "reflectance_below_the_gap": 0.212, "electronic_polarisability_Å3_per_formula_unit": 31.0, "electronic_permittivity_tensor": [[7.33, 0, 0], [0, 7.33, 0], [0, 0, 7.33]], "born_charges_e": [{"site": "Ag", "mean": 1.25, "tensor": [[0.64, 0, 0], [0, 1.55, 0.06], [0, -0.06, 1.55]]}, {"site": "P", "mean": 2.32}, {"site": "Se", "mean": -1.52, "tensor": [[-1.52, -0.51, -0.17], [-0.17, -1.52, -0.51], [-0.51, -0.17, -1.52]]}]}, "ground_state": {"method": "r²SCAN", "program": "dft", "energy_above_hull_meV_per_atom": 31, "magnetic_order": "none"}, "notes_on_the_results": {"notes": ["Where the gap without exact exchange is narrow or closed, as it is here, HSE06's electronic permittivity can be far off.", "The remaining notes are on the crystal's structure and ground state.", "Another structure of this formula, one from the Materials Project in space group Pmn2_1, lies 28 meV per atom below the crystal."]}, "run_times": {"this_property": ["HSE06 single point (16 atoms, 3×3×3 k-mesh): 35 s on 16 vCPUs (AMD EPYC).", "HSE06 DFPT permittivity and Born charges with their ground state (16 atoms, 3×3×3 k-mesh, 8×8×8 k-mesh for the field's response in a reduced basis, 2×2×2 k-mesh for the exact exchange in that response): 20 min on 32 vCPUs (AMD EPYC).", "Together these used 11 vCPU-hours."]}}